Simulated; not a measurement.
{"formula": "InSbSe", "space_group": "Cm", "property": "dielectric response", "method": {"name": "r²SCAN perturbation theory for the field, and r²SCAN+rVV10 finite displacements for the vibrations, at 0 K", "program": "dft", "known_error": "In our tests against measurements, in r²SCAN, electronic permittivities of main-group and closed-shell compounds were typically 4% too high (65 crystals), and static ones under 20 were 4% off (85, mostly measured at room temperature)."}, "notes": ["In our tests on crystals that have gaps under 1.5 eV and no Pb or Bi, the electronic permittivity was up to 40% off.", "The indices and the reflectance, at normal incidence, hold well below the gap and above the vibrations, and the polarisability is by Clausius and Mossotti's relation. A single permittivity is a mean over directions, and the single index and the reflectance follow from the mean electronic permittivity. The principal indices are listed lowest first, and the birefringence is their spread.", "Tensors have x along a and y in the plane of a and b, and a Born tensor is that of the atom at its site's listed position, with a row for each direction of the field. An element's sites are numbered in the structure's order.", "The listed frequencies are harmonic, at Γ and transverse, with each degenerate set given once. Stability away from Γ wasn't calculated.", "The static permittivity is for a cell that keeps its shape, so it leaves out any part from a piezoelectric strain.", "The values leave out spin–orbit coupling.", "The remaining notes are on the crystal's structure and ground state.", "Without spin–orbit coupling, a narrow gap in r²SCAN+rVV10 of a compound of Sb, Te, Hg or Tl can be too wide as well as too narrow."], "caution": "Some of these results are doubtful; see the notes after them.", "structure": {"cell": {"a": 12.872, "b": 4.129, "c": 7.381, "beta": 115.65}, "sites": [["In", "2a", 0, 0, 0], ["In", "2a", 0.2273, 0, 0.6477], ["Sb", "2a", 0.2315, 0, 0.0343], ["Sb", "2a", 0.8854, 0, 0.2563], ["Se", "2a", 0.4497, 0, 0.7414], ["Se", "2a", 0.6363, 0, 0.4209]], "relaxed_in": "r²SCAN+rVV10", "starting_structure": "a calculated one from the Alexandria database"}, "values": {"static_permittivity": 17.9, "electronic_permittivity": 12.0, "ionic_permittivity": 5.91, "refractive_index": 3.47, "principal_refractive_indices": [3.183, 3.511, 3.692], "birefringence": 0.508, "reflectance_below_the_gap": 0.305, "electronic_polarisability_Å3_per_formula_unit": 16.6, "static_permittivity_tensor": [[22.9, 0, 1.7], [0, 17.3, 0], [1.7, 0, 13.6]], "electronic_permittivity_tensor": [[13.4, 0, 0.8], [0, 12.3, 0], [0.8, 0, 10.3]], "born_charges_e": [{"site": "In1", "mean": 2.8, "tensor": [[3.39, 0, 0.34], [0, 2.98, 0], [0.1, 0, 2.04]]}, {"site": "In2", "mean": 2.85, "tensor": [[2.17, 0, 0.12], [0, 3.04, 0], [0.48, 0, 3.34]]}, {"site": "Sb1", "mean": -0.62, "tensor": [[-1.03, 0, 0.17], [0, -0.16, 0], [-0.43, 0, -0.68]]}, {"site": "Sb2", "mean": 0.8, "tensor": [[0.76, 0, 0.3], [0, 1.06, 0], [0.57, 0, 0.58]]}, {"site": "Se1", "mean": -2.77, "tensor": [[-3.25, 0, -0.37], [0, -2.92, 0], [-0.29, 0, -2.14]]}, {"site": "Se2", "mean": -3.06, "tensor": [[-2.03, 0, -0.56], [0, -4.0, 0], [-0.44, 0, -3.14]]}], "infrared_active_frequencies_cm-1": [46, 50, 55, 63, 79, 111, 140, 154, 157, 168, 175, 186, 198, 200, 202], "permittivity_that_each_adds": [0.08, 0.02, 0.19, 2.26, 0.22, 0.07, 0.07, 0.36, 0.92, 0.01, 0.4, 0.46, 0.53, 0.02, 0.32], "other_optical_frequencies_cm-1": [], "highest_polar_longitudinal_frequency_cm-1": 215}, "ground_state": {"method": "r²SCAN+rVV10", "program": "dft", "energy_above_hull_meV_per_atom": 31, "magnetic_order": "none"}, "notes_on_the_results": {"notes": ["Light that passes straight through the layers has indices of 3.511 and 3.657, which differ by 0.146. The least direct gap is only 1.02 eV in r²SCAN+rVV10, whose gaps are usually too narrow, so the electronic permittivity and the figures that grow with it may be too large. In our tests r²SCAN's ε∞ was 7% above measurement in GaAs, but 29% in Cu₂O, whose band edge has d states.", "For a field straight across the layers the static permittivity is 13.6. Of the 5.91 that the ions add to the mean permittivity, 2.26 comes from the vibration at 63 cm⁻¹ (kinetic energy 75% Se and 16% In), 0.92 from that at 157 cm⁻¹ (67% Se and 31% In) and 0.53 from that at 198 cm⁻¹ (64% Se and 35% In). The lowest vibration that adds 0.1 or more is at 55 cm⁻¹ (54% In, 27% Se and 19% Sb), and adds 0.19. The polar vibrations' mean frequency, weighted by what each adds and taken over inverse squares, is 86 cm⁻¹.", "The lowest optical vibration's kinetic energy is 48% In, 38% Sb and 13% Se, and the highest one's 53% In and 40% Se."]}, "run_times": {"this_property": ["r²SCAN+rVV10 finite-difference Γ-point phonons with their ground state (6 atoms, 144 k-points): 96 s on 16 vCPUs (Intel Xeon).", "r²SCAN DFPT permittivity and Born charges with their ground state (6 atoms, 144 k-points, 864-point k-mesh for the density and further k-points of its own for the field's response): 79 s on 16 vCPUs (AMD EPYC).", "Together these used 47 vCPU-minutes."]}}